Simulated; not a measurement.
{"formula": "In4SnS7", "space_group": "Pmn2_1", "property": "relaxed structure and formation energy", "method": {"name": "r²SCAN+rVV10", "program": "dft"}, "notes": ["A learned potential took the relaxation's first steps, and DFT finished it. No distortion of lower symmetry was looked for, except any that an order of spins or orbitals brings, so the crystal may be unstable against one.", "The values with spin–orbit coupling rest on a further run, with no atom moved. All the others leave it out.", "The hull is built from a list of measured and predicted phases of these elements, in the same method. Most of those were relaxed by a learned potential and then loosely by DFT, which in a few left the potential's cell as it was.", "A label such as In1 counts that element's sites, in the structure's order.", "The formation energy is relative to fcc In, grey Sn and orthorhombic S₈.", "The gap in r²SCAN+rVV10 is typically 20 to 30% too narrow, by our tests."], "structure": {"cell": {"a": 16.201, "b": 6.388, "c": 6.365}, "sites": [["In", "4b", 0.1181, 0.1735, 0], ["In", "4b", 0.2484, 0.3242, 0.4711], ["Sn", "2a", 0, 0.6841, 0.6257], ["S", "2a", 0, 0.3054, 0.799], ["S", "4b", 0.1073, 0.7898, 0.9241], ["S", "4b", 0.1133, 0.2015, 0.3788], ["S", "4b", 0.2456, 0.7041, 0.3708]], "relaxed_in": "r²SCAN+rVV10", "before_relaxation": {"source": "a calculated one from the Alexandria database", "space_group": "Pmn2_1", "cell": {"a": 16.402, "b": 6.643, "c": 6.545}, "sites": [["In", "4b", 0.119, 0.177, 0], ["In", "4b", 0.2493, 0.3265, 0.4678], ["Sn", "2a", 0, 0.6832, 0.654], ["S", "2a", 0, 0.3052, 0.8029], ["S", "4b", 0.1082, 0.8011, 0.9336], ["S", "4b", 0.1167, 0.1989, 0.372], ["S", "4b", 0.2486, 0.6924, 0.362]]}}, "values": {"formation_energy_eV_per_atom": -0.624, "energy_above_hull_meV_per_atom": 107, "cohesive_energy_eV_per_atom": 3.59, "band_gap_eV": 2.36, "gap_is_direct": false, "least_direct_gap_eV": 2.37, "density_g_per_cm3": 4.05, "volume_Å3_per_atom": 27.45, "magnetic_order": "none", "formation_energy_with_spin_orbit_eV_per_atom": -0.622, "band_gap_with_spin_orbit_eV": 2.33, "least_direct_gap_with_spin_orbit_eV": 2.33, "dimensions_of_bonding": 3, "is_polar": true, "nearest_neighbours_Å": {"In–S": 2.4, "Sn–S": 2.66}, "neighbours": {"In1 and In2": "4 S at 2.40 to 2.55 Å [InS₄, with angles of 94 to 138°]", "Sn": "3 S at 2.66 Å [SnS₃ trigonal pyramid]", "S1 and S2": "2 In at 2.45 to 2.50 Å and 1 Sn at 2.66 Å", "S3": "2 In at 2.40 and 2.42 Å (104° apart)", "S4": "3 In (1 at 2.48, 1 at 2.51 and 1 at 2.55 Å)"}, "shortest_distances_of_other_pairs_Å": {"In–In": 3.79}, "lowest_mixture_of_other_formulas": [{"formula": "In2S3", "space_group": "I4_1/amd", "share_of_atoms": 0.833, "formation_energy_eV_per_atom": -0.772, "structure_is_from": "the Materials Project"}, {"formula": "SnS", "space_group": "Pnma", "share_of_atoms": 0.167, "formation_energy_eV_per_atom": -0.522, "structure_is_from": "the Materials Project"}], "energy_above_that_mixture_meV_per_atom": 107}, "notes_on_the_results": {"notes": ["Through its 4 S, In1 shares corners with 5 In (In–S–In 102 to 109°) and 2 Sn. Through its 4 S, In2 shares corners with 6 In (In–S–In 101 to 109°) and 1 Sn. Through its 3 S, Sn shares corners with 6 In.", "Another structure of this formula, one built by analogy with a form of Ga₄SnS₇, in space group Pc, lies 41 meV per atom below the crystal. That structure has a formation energy of −0.665 eV per atom and 27.6 Å³ per atom, and is listed with 24 atoms in its primitive cell. On its own mesh of k-points, that structure's gap is 2.1 eV in r²SCAN+rVV10.", "No moments survive from a start with parallel spins.", "The band gap is indirect, from the zone-boundary point k = (0.5, 0, 0) to a point near k = (0, 0.08, 0). At their nearest, the two edges' k-points lie 0.21 Å⁻¹ apart. The least direct gap lies at a point near k = (0, 0.08, 0). Here k is in the reciprocal axes of the conventional cell."], "on_the_method": {"known_error": "On compounds with a large volume per atom in our tests, it missed measured formation enthalpies by 0.06 eV per atom and volumes by 1.7% on average. Its competing phases and elements may have used any of our builds. Put on one zero, their energies agreed within 0.13 meV per atom in nine of ten, but about one magnetic run in fifty ended in another state."}}, "run_times": {"relaxation_and_ground_state": ["The learned potential PET-MAD, first guess at the structure, which DFT may not use (24 atoms): 16 s on 4 vCPUs (Intel Xeon).", "r²SCAN+rVV10 single point, 2 runs (24 atoms): 8 s (18 k-points, spin-polarised) and 11 s (60 k-points) on 16 vCPUs (AMD EPYC).", "r²SCAN+rVV10 single point (24 atoms, 12 k-points): 15 s on 4 vCPUs (Intel Xeon).", "r²SCAN+rVV10 relaxation (24 atoms, 18 k-points, 6 steps): 9 s on 16 vCPUs (AMD EPYC).", "r²SCAN+rVV10 single point with band energies, 5 runs (24 atoms, 18 k-points): from 8 s (bands at 5 k-points) to 25 s (bands at 36 k-points) on 16 vCPUs, summing to 66 s.", "r²SCAN+rVV10+SOC single point with band energies (24 atoms, 12 k-points, bands at 15 k-points): 60 s on 16 vCPUs (Intel Xeon).", "Together these used 43 vCPU-minutes."]}}